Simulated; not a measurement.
{"series": "ZrO2 with 4 X on cation sites, in a cell of 32 formula units, as a (111) film at 0% strain", "what_changes": "the element X", "about": "These values are gathered from the members' own records, and the series may have further members that aren't given here. A pair of members is compared in the methods that have both. The methods disagree on it if two put it in opposite orders, each by more than any stated margin, and it's otherwise too close to tell if one is within that margin. Signs are counted likewise. A percentage is null where the mean size is within the margin. Agreement between methods doesn't show that they're right.", "quantities": [{"quantity": "the tetragonal (P4₂/nmc) phase's energy over that of the polar phase in the film's named orientation, in meV per formula unit", "methods_and_checks": ["DFT, from structures that the learned potential PET-MAD proposed. Each semilocal functional has its own relaxations, and any other method is a single point on those of r²SCAN+rVV10. A film is a bulk cell, strained from its own composition's stress-free polar phase. This phase takes its lowest orientation on that plane in r²SCAN+rVV10, while the polar one that it's set against isn't turned. The other methods mostly keep that orientation, which needn't be their lowest. The nearest checks against measurements follow, for r²SCAN+rVV10. The tetragonal phase's energy over the monoclinic's at 0 K, against the heats of that change in hot HfO2 and ZrO2: 28% too high on 2 values (mark 30%); the change is 98% off. This missed our marks. Whether the dopants with which one lab found a high remanent polarisation (Y, La, Sr, Ba, Nd, Sm and Er) favour polar over monoclinic HfO2, at 6.25%, more than those with a low one (Al, Ga, In, Mg, Co and Ni): 42 of 42 pairs go the right way. This met our marks. The order within either group wasn't tested. Which way HfO2's phases move with more Y, Sr, Ba, Mg or Ce, against experiment: 5 of 6 go the right way. This met our marks. The wrong one is Mg's."], "members": [{"member": "Ce", "r²SCAN+rVV10": 8.9, "r²SCAN": 14.3, "PBEsol": 6.2, "LDA": -11.8, "HSE06": 16.3}, {"member": "Ti", "r²SCAN+rVV10": 7.7, "r²SCAN": 7.1, "PBEsol": 10.7, "LDA": 8.9, "HSE06": 4.1}], "agreement": {"margin": 2.0, "all methods": {"on_each_member's_sign": {"agree": 1, "disagree": 1}, "on_each_pair's_order": {"agree": 0, "disagree": 1}}, "r²SCAN against r²SCAN+rVV10": {"on_each_member's_sign": {"agree": 2, "disagree": 0}, "on_each_pair's_order": {"agree": 0, "disagree": 0, "too_close_to_tell": 1}, "mean_difference": 2.4, "mean_absolute_difference_as_percent_of_the_mean_size": 36.1, "mean_absolute_difference_in_changes_between_members_as_percent_of_their_mean_size": null}, "PBEsol against r²SCAN+rVV10": {"on_each_member's_sign": {"agree": 2, "disagree": 0}, "on_each_pair's_order": {"agree": 0, "disagree": 0, "too_close_to_tell": 1}, "mean_difference": 0.15, "mean_absolute_difference_as_percent_of_the_mean_size": 34.3, "mean_absolute_difference_in_changes_between_members_as_percent_of_their_mean_size": null}, "LDA against r²SCAN+rVV10": {"on_each_member's_sign": {"agree": 1, "disagree": 1}, "on_each_pair's_order": {"agree": 0, "disagree": 0, "too_close_to_tell": 1}, "mean_difference": -9.75, "mean_absolute_difference_as_percent_of_the_mean_size": 131.9, "mean_absolute_difference_in_changes_between_members_as_percent_of_their_mean_size": null}, "HSE06 against r²SCAN+rVV10": {"on_each_member's_sign": {"agree": 2, "disagree": 0}, "on_each_pair's_order": {"agree": 0, "disagree": 0, "too_close_to_tell": 1}, "mean_difference": 1.9, "mean_absolute_difference_as_percent_of_the_mean_size": 66.3, "mean_absolute_difference_in_changes_between_members_as_percent_of_their_mean_size": null}}}, {"quantity": "the best-oriented polar phase's energy over that of the polar phase in the film's named orientation, in meV per formula unit", "methods_and_checks": ["DFT, from structures that the learned potential PET-MAD proposed. Each semilocal functional has its own relaxations, and any other method is a single point on those of r²SCAN+rVV10. A film is a bulk cell, strained from its own composition's stress-free polar phase. This phase takes its lowest orientation on that plane in r²SCAN+rVV10, while the polar one that it's set against isn't turned. The other methods mostly keep that orientation, which needn't be their lowest. The nearest checks against measurements follow, for r²SCAN+rVV10. The tetragonal phase's energy over the monoclinic's at 0 K, against the heats of that change in hot HfO2 and ZrO2: 28% too high on 2 values (mark 30%); the change is 98% off. This missed our marks. Whether the dopants with which one lab found a high remanent polarisation (Y, La, Sr, Ba, Nd, Sm and Er) favour polar over monoclinic HfO2, at 6.25%, more than those with a low one (Al, Ga, In, Mg, Co and Ni): 42 of 42 pairs go the right way. This met our marks. The order within either group wasn't tested. Which way HfO2's phases move with more Y, Sr, Ba, Mg or Ce, against experiment: 5 of 6 go the right way. This met our marks. The wrong one is Mg's."], "members": [{"member": "Ce", "r²SCAN+rVV10": 0.0, "r²SCAN": 0.0, "PBEsol": 0.0, "LDA": 0.0, "HSE06": 0.0}, {"member": "Ti", "r²SCAN+rVV10": 0.0, "r²SCAN": 0.0, "PBEsol": 0.0, "LDA": 0.0, "HSE06": 0.0}], "agreement": {"margin": 2.0, "all methods": {"on_each_member's_sign": {"agree": 0, "disagree": 0, "too_close_to_tell": 2}, "on_each_pair's_order": {"agree": 0, "disagree": 0, "too_close_to_tell": 1}}, "r²SCAN against r²SCAN+rVV10": {"on_each_member's_sign": {"agree": 0, "disagree": 0, "too_close_to_tell": 2}, "on_each_pair's_order": {"agree": 0, "disagree": 0, "too_close_to_tell": 1}, "mean_difference": 0.0, "mean_absolute_difference_as_percent_of_the_mean_size": null, "mean_absolute_difference_in_changes_between_members_as_percent_of_their_mean_size": null}, "PBEsol against r²SCAN+rVV10": {"on_each_member's_sign": {"agree": 0, "disagree": 0, "too_close_to_tell": 2}, "on_each_pair's_order": {"agree": 0, "disagree": 0, "too_close_to_tell": 1}, "mean_difference": 0.0, "mean_absolute_difference_as_percent_of_the_mean_size": null, "mean_absolute_difference_in_changes_between_members_as_percent_of_their_mean_size": null}, "LDA against r²SCAN+rVV10": {"on_each_member's_sign": {"agree": 0, "disagree": 0, "too_close_to_tell": 2}, "on_each_pair's_order": {"agree": 0, "disagree": 0, "too_close_to_tell": 1}, "mean_difference": 0.0, "mean_absolute_difference_as_percent_of_the_mean_size": null, "mean_absolute_difference_in_changes_between_members_as_percent_of_their_mean_size": null}, "HSE06 against r²SCAN+rVV10": {"on_each_member's_sign": {"agree": 0, "disagree": 0, "too_close_to_tell": 2}, "on_each_pair's_order": {"agree": 0, "disagree": 0, "too_close_to_tell": 1}, "mean_difference": 0.0, "mean_absolute_difference_as_percent_of_the_mean_size": null, "mean_absolute_difference_in_changes_between_members_as_percent_of_their_mean_size": null}}}, {"quantity": "the polar phase's gap, in eV", "methods_and_checks": ["DFT, from structures that the learned potential PET-MAD proposed. Each semilocal functional has its own relaxations, and any other method is a single point on those of r²SCAN+rVV10. A film is a bulk cell, strained from its own composition's stress-free polar phase. The gap counts a defect's level. The nearest checks against measurements follow. The HSE06 gap, against a film of Hf0.5Zr0.5O2: 6% too high on 1 value (mark 10%). This met our marks."], "members": [{"member": "Ce", "r²SCAN+rVV10": 2.3, "r²SCAN": 2.26, "PBEsol": 2.02, "LDA": 2.08, "HSE06": 3.86}, {"member": "Ti", "r²SCAN+rVV10": 3.35, "r²SCAN": 3.38, "PBEsol": 2.96, "LDA": 2.97, "HSE06": 4.61}], "agreement": {"margin": 0.03, "all methods": {"on_each_member's_sign": {"agree": 2, "disagree": 0}, "on_each_pair's_order": {"agree": 1, "disagree": 0}}, "r²SCAN against r²SCAN+rVV10": {"on_each_member's_sign": {"agree": 2, "disagree": 0}, "on_each_pair's_order": {"agree": 1, "disagree": 0}, "mean_difference": -0.005, "mean_absolute_difference_as_percent_of_the_mean_size": 1.2, "mean_absolute_difference_in_changes_between_members_as_percent_of_their_mean_size": 6.7}, "PBEsol against r²SCAN+rVV10": {"on_each_member's_sign": {"agree": 2, "disagree": 0}, "on_each_pair's_order": {"agree": 1, "disagree": 0}, "mean_difference": -0.335, "mean_absolute_difference_as_percent_of_the_mean_size": 11.9, "mean_absolute_difference_in_changes_between_members_as_percent_of_their_mean_size": 10.5}, "LDA against r²SCAN+rVV10": {"on_each_member's_sign": {"agree": 2, "disagree": 0}, "on_each_pair's_order": {"agree": 1, "disagree": 0}, "mean_difference": -0.3, "mean_absolute_difference_as_percent_of_the_mean_size": 10.6, "mean_absolute_difference_in_changes_between_members_as_percent_of_their_mean_size": 15.2}, "HSE06 against r²SCAN+rVV10": {"on_each_member's_sign": {"agree": 2, "disagree": 0}, "on_each_pair's_order": {"agree": 1, "disagree": 0}, "mean_difference": 1.41, "mean_absolute_difference_as_percent_of_the_mean_size": 49.9, "mean_absolute_difference_in_changes_between_members_as_percent_of_their_mean_size": 28.6}}}, {"quantity": "the barrier to uniform reversal by the tetragonal structure, in meV per formula unit", "methods_and_checks": ["DFT, from structures that the learned potential PET-MAD proposed. Each semilocal functional has its own relaxations, and any other method is a single point on those of r²SCAN+rVV10. A film is a bulk cell, strained from its own composition's stress-free polar phase. A barrier is its top over the starting state, so it leaves out the larger climb from any lower structure on the way. Barriers have no measured values. The nearest checks against measurements follow, for r²SCAN+rVV10. The steepest slope of a uniform reversal's energy against its polarisation, on the route where it's least, against the coercive fields along c of (111) HfO2 films with Ce, Y or Zr: 7.7 times as large on 5 values (mark 50%). This missed our marks. Films switch by nuclei and moving walls."], "members": [{"member": "Ce", "r²SCAN+rVV10": 25.0, "r²SCAN": 25.1, "PBEsol": 22.9, "LDA": 18.9, "HSE06": 24.6}, {"member": "Ti", "r²SCAN+rVV10": 36.5, "r²SCAN": 32.7, "PBEsol": 37.4, "LDA": 40.5, "HSE06": 32.7}], "agreement": {"margin": 2.0, "all methods": {"on_each_member's_sign": {"agree": 2, "disagree": 0}, "on_each_pair's_order": {"agree": 1, "disagree": 0}}, "r²SCAN against r²SCAN+rVV10": {"on_each_member's_sign": {"agree": 2, "disagree": 0}, "on_each_pair's_order": {"agree": 1, "disagree": 0}, "mean_difference": -1.85, "mean_absolute_difference_as_percent_of_the_mean_size": 6.3, "mean_absolute_difference_in_changes_between_members_as_percent_of_their_mean_size": 33.9}, "PBEsol against r²SCAN+rVV10": {"on_each_member's_sign": {"agree": 2, "disagree": 0}, "on_each_pair's_order": {"agree": 1, "disagree": 0}, "mean_difference": -0.6, "mean_absolute_difference_as_percent_of_the_mean_size": 4.9, "mean_absolute_difference_in_changes_between_members_as_percent_of_their_mean_size": 26.1}, "LDA against r²SCAN+rVV10": {"on_each_member's_sign": {"agree": 2, "disagree": 0}, "on_each_pair's_order": {"agree": 1, "disagree": 0}, "mean_difference": -1.05, "mean_absolute_difference_as_percent_of_the_mean_size": 16.4, "mean_absolute_difference_in_changes_between_members_as_percent_of_their_mean_size": 87.8}, "HSE06 against r²SCAN+rVV10": {"on_each_member's_sign": {"agree": 2, "disagree": 0}, "on_each_pair's_order": {"agree": 1, "disagree": 0}, "mean_difference": -2.1, "mean_absolute_difference_as_percent_of_the_mean_size": 6.8, "mean_absolute_difference_in_changes_between_members_as_percent_of_their_mean_size": 29.6}}}, {"quantity": "the barrier to uniform reversal across the cation planes, in meV per formula unit", "methods_and_checks": ["DFT, from structures that the learned potential PET-MAD proposed. Each semilocal functional has its own relaxations, and any other method is a single point on those of r²SCAN+rVV10. A film is a bulk cell, strained from its own composition's stress-free polar phase. A barrier is its top over the starting state, so it leaves out the larger climb from any lower structure on the way. Barriers have no measured values. The nearest checks against measurements follow, for r²SCAN+rVV10. The steepest slope of a uniform reversal's energy against its polarisation, on the route where it's least, against the coercive fields along c of (111) HfO2 films with Ce, Y or Zr: 7.7 times as large on 5 values (mark 50%). This missed our marks. Films switch by nuclei and moving walls."], "members": [{"member": "Ce", "r²SCAN+rVV10": 132.9, "r²SCAN": 144.7, "PBEsol": 138.3, "LDA": 139.2, "HSE06": 164.4}, {"member": "Ti", "r²SCAN+rVV10": 105.7, "r²SCAN": 121.8, "PBEsol": 107.1, "LDA": 102.9, "HSE06": 137.7}], "agreement": {"margin": 2.0, "all methods": {"on_each_member's_sign": {"agree": 2, "disagree": 0}, "on_each_pair's_order": {"agree": 1, "disagree": 0}}, "r²SCAN against r²SCAN+rVV10": {"on_each_member's_sign": {"agree": 2, "disagree": 0}, "on_each_pair's_order": {"agree": 1, "disagree": 0}, "mean_difference": 13.9, "mean_absolute_difference_as_percent_of_the_mean_size": 11.7, "mean_absolute_difference_in_changes_between_members_as_percent_of_their_mean_size": 15.8}, "PBEsol against r²SCAN+rVV10": {"on_each_member's_sign": {"agree": 2, "disagree": 0}, "on_each_pair's_order": {"agree": 1, "disagree": 0}, "mean_difference": 3.4, "mean_absolute_difference_as_percent_of_the_mean_size": 2.8, "mean_absolute_difference_in_changes_between_members_as_percent_of_their_mean_size": 14.7}, "LDA against r²SCAN+rVV10": {"on_each_member's_sign": {"agree": 2, "disagree": 0}, "on_each_pair's_order": {"agree": 1, "disagree": 0}, "mean_difference": 1.75, "mean_absolute_difference_as_percent_of_the_mean_size": 3.8, "mean_absolute_difference_in_changes_between_members_as_percent_of_their_mean_size": 33.5}, "HSE06 against r²SCAN+rVV10": {"on_each_member's_sign": {"agree": 2, "disagree": 0}, "on_each_pair's_order": {"agree": 1, "disagree": 0}, "mean_difference": 31.7, "mean_absolute_difference_as_percent_of_the_mean_size": 26.6, "mean_absolute_difference_in_changes_between_members_as_percent_of_their_mean_size": 1.8}}}, {"quantity": "the barrier on the lowest free path found, in meV per formula unit", "methods_and_checks": ["DFT, from structures that the learned potential PET-MAD proposed. Each semilocal functional has its own relaxations, and any other method is a single point on those of r²SCAN+rVV10. A film is a bulk cell, strained from its own composition's stress-free polar phase. A barrier is its top over the starting state, so it leaves out the larger climb from any lower structure on the way. On a free path the rows of atoms needn't reverse in step, so its barrier depends on the cell's size. The main method is r²SCAN+rVV10. The other methods have only the saddle that is highest in the main one. Barriers have no measured values. The nearest checks against measurements follow, for r²SCAN+rVV10. The steepest slope of a uniform reversal's energy against its polarisation, on the route where it's least, against the coercive fields along c of (111) HfO2 films with Ce, Y or Zr: 7.7 times as large on 5 values (mark 50%). This missed our marks. Films switch by nuclei and moving walls."], "members": [{"member": "Ce", "r²SCAN+rVV10": 21.0, "r²SCAN": 21.8, "PBEsol": 18.8, "LDA": 13.2, "HSE06": 22.3}, {"member": "Ti", "note": "Its own record lists a doubt. On the free path HSE06 has only a point at the r²SCAN+rVV10 top, and is much lower there. Its own top may lie elsewhere on that path and be higher.", "r²SCAN+rVV10": 17.7, "r²SCAN": 12.6, "PBEsol": 20.4, "LDA": 26.4, "HSE06": 7.7}], "agreement": {"margin": 2.0, "all methods": {"on_each_member's_sign": {"agree": 2, "disagree": 0}, "on_each_pair's_order": {"agree": 0, "disagree": 1}}, "r²SCAN against r²SCAN+rVV10": {"on_each_member's_sign": {"agree": 2, "disagree": 0}, "on_each_pair's_order": {"agree": 1, "disagree": 0}, "mean_difference": -2.15, "mean_absolute_difference_as_percent_of_the_mean_size": 15.2, "mean_absolute_difference_in_changes_between_members_as_percent_of_their_mean_size": 178.8}, "PBEsol against r²SCAN+rVV10": {"on_each_member's_sign": {"agree": 2, "disagree": 0}, "on_each_pair's_order": {"agree": 0, "disagree": 0, "too_close_to_tell": 1}, "mean_difference": 0.25, "mean_absolute_difference_as_percent_of_the_mean_size": 12.7, "mean_absolute_difference_in_changes_between_members_as_percent_of_their_mean_size": 148.5}, "LDA against r²SCAN+rVV10": {"on_each_member's_sign": {"agree": 2, "disagree": 0}, "on_each_pair's_order": {"agree": 0, "disagree": 1}, "mean_difference": 0.45, "mean_absolute_difference_as_percent_of_the_mean_size": 42.6, "mean_absolute_difference_in_changes_between_members_as_percent_of_their_mean_size": 500.0}, "HSE06 against r²SCAN+rVV10": {"on_each_member's_sign": {"agree": 2, "disagree": 0}, "on_each_pair's_order": {"agree": 1, "disagree": 0}, "mean_difference": -4.35, "mean_absolute_difference_as_percent_of_the_mean_size": 29.2, "mean_absolute_difference_in_changes_between_members_as_percent_of_their_mean_size": 342.4}}}, {"quantity": "the polarisation that reverses by the tetragonal structure, in μC/cm²", "methods_and_checks": ["DFT, from structures that the learned potential PET-MAD proposed. Each semilocal functional has its own relaxations, and any other method is a single point on those of r²SCAN+rVV10. A film is a bulk cell, strained from its own composition's stress-free polar phase. The nearest checks against measurements follow, for r²SCAN+rVV10. The polarisation by the tetragonal route, against spontaneous ones inferred from Y-doped HfO2 films: 12% off on 3 values (mark 20%). This met our marks. That polarisation, against √3 times the remanent one of (111) HfO2 films with Ce, Y or Zr: 2.1 times as large on 5 values (mark 20%); the changes are 46% off; 2 of 2 go the right way. This missed our marks. A remanent value counts only the part of a film that is polar and switches."], "members": [{"member": "Ce", "r²SCAN+rVV10": 47.6, "r²SCAN": 45.7, "PBEsol": 47.9, "LDA": 49.2}, {"member": "Ti", "r²SCAN+rVV10": 51.8, "r²SCAN": 46.4, "PBEsol": 53.5, "LDA": 57.6}], "agreement": {"margin": 0.3, "all methods": {"on_each_member's_sign": {"agree": 2, "disagree": 0}, "on_each_pair's_order": {"agree": 1, "disagree": 0}}, "r²SCAN against r²SCAN+rVV10": {"on_each_member's_sign": {"agree": 2, "disagree": 0}, "on_each_pair's_order": {"agree": 1, "disagree": 0}, "mean_difference": -3.65, "mean_absolute_difference_as_percent_of_the_mean_size": 7.3, "mean_absolute_difference_in_changes_between_members_as_percent_of_their_mean_size": 83.3}, "PBEsol against r²SCAN+rVV10": {"on_each_member's_sign": {"agree": 2, "disagree": 0}, "on_each_pair's_order": {"agree": 1, "disagree": 0}, "mean_difference": 1.0, "mean_absolute_difference_as_percent_of_the_mean_size": 2.0, "mean_absolute_difference_in_changes_between_members_as_percent_of_their_mean_size": 33.3}, "LDA against r²SCAN+rVV10": {"on_each_member's_sign": {"agree": 2, "disagree": 0}, "on_each_pair's_order": {"agree": 1, "disagree": 0}, "mean_difference": 3.7, "mean_absolute_difference_as_percent_of_the_mean_size": 7.4, "mean_absolute_difference_in_changes_between_members_as_percent_of_their_mean_size": 100.0}}}, {"quantity": "the polarisation that reverses across the cation planes, in μC/cm²", "methods_and_checks": ["DFT, from structures that the learned potential PET-MAD proposed. Each semilocal functional has its own relaxations, and any other method is a single point on those of r²SCAN+rVV10. A film is a bulk cell, strained from its own composition's stress-free polar phase. The nearest checks against measurements follow, for r²SCAN+rVV10. The polarisation by the tetragonal route, against spontaneous ones inferred from Y-doped HfO2 films: 12% off on 3 values (mark 20%). This met our marks. That polarisation, against √3 times the remanent one of (111) HfO2 films with Ce, Y or Zr: 2.1 times as large on 5 values (mark 20%); the changes are 46% off; 2 of 2 go the right way. This missed our marks. A remanent value counts only the part of a film that is polar and switches."], "members": [{"member": "Ce", "r²SCAN+rVV10": 70.8, "r²SCAN": 72.1, "PBEsol": 71.1, "LDA": 71.7}, {"member": "Ti", "r²SCAN+rVV10": 70.9, "r²SCAN": 76.7, "PBEsol": 69.6, "LDA": 67.2}], "agreement": {"margin": 0.3, "all methods": {"on_each_member's_sign": {"agree": 2, "disagree": 0}, "on_each_pair's_order": {"agree": 0, "disagree": 1}}, "r²SCAN against r²SCAN+rVV10": {"on_each_member's_sign": {"agree": 2, "disagree": 0}, "on_each_pair's_order": {"agree": 0, "disagree": 0, "too_close_to_tell": 1}, "mean_difference": 3.55, "mean_absolute_difference_as_percent_of_the_mean_size": 5.0, "mean_absolute_difference_in_changes_between_members_as_percent_of_their_mean_size": null}, "PBEsol against r²SCAN+rVV10": {"on_each_member's_sign": {"agree": 2, "disagree": 0}, "on_each_pair's_order": {"agree": 0, "disagree": 0, "too_close_to_tell": 1}, "mean_difference": -0.5, "mean_absolute_difference_as_percent_of_the_mean_size": 1.1, "mean_absolute_difference_in_changes_between_members_as_percent_of_their_mean_size": null}, "LDA against r²SCAN+rVV10": {"on_each_member's_sign": {"agree": 2, "disagree": 0}, "on_each_pair's_order": {"agree": 0, "disagree": 0, "too_close_to_tell": 1}, "mean_difference": -1.4, "mean_absolute_difference_as_percent_of_the_mean_size": 3.2, "mean_absolute_difference_in_changes_between_members_as_percent_of_their_mean_size": null}}}]}